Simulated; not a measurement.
{"formula": "Ag2MnSnCl6", "space_group": "R-3", "property": "relaxed structure and formation energy", "method": {"name": "r²SCAN+U+rVV10 (U = 1.7 eV on Mn)", "program": "dft", "known_error": "On oxides and halides with a U in our tests, it missed measured formation enthalpies by 0.03 eV per atom and volumes by 2% on average. Its competing phases and elements may have used any of our builds. Put on one zero, their energies agreed within 0.13 meV per atom in nine of ten, but about one magnetic run in fifty ended in another state."}, "notes": ["A learned potential took the relaxation's first steps, and DFT finished it. No distortion of lower symmetry was looked for, except any that an order of spins or orbitals brings, so the crystal may be unstable against one.", "The values with spin–orbit coupling rest on a further run, with no atom moved and the spins started along c. All the others leave it out.", "The hull is built from a list of measured and predicted phases of these elements, in the same method. Most of those were relaxed by a learned potential and then loosely by DFT, which in a few left the potential's cell as it was.", "The energies of the metals with a U, and of O₂, F₂ and Cl₂, each have a shift that is fitted to measured formation enthalpies.", "The formation energy is relative to fcc Ag, Mn's fitted energy, grey Sn and Cl₂'s fitted energy.", "Our list of phases has no other structure of this formula, so none was compared.", "Its gap is called direct or indirect in the zone of the magnetic cell, which is twice as large as the crystal's primitive cell and folds its bands.", "In our tests on five chlorides and bromides, the gap in r²SCAN with a U was up to 1.5 eV too narrow.", "r²SCAN+U+rVV10 can choose the wrong magnetic order, or give one to a crystal that really has none."], "caution": "Some of these results are doubtful; see the notes after them.", "structure": {"cell": {"a": 6.728, "c": 19.02}, "sites": [["Ag", "6c", 0, 0, 0.3138], ["Mn", "3a", 0, 0, 0], ["Sn", "3b", 0, 0, 0.5], ["Cl", "18f", 0.0152, 0.3164, 0.0768]], "relaxed_in": "r²SCAN+U+rVV10 (U = 1.7 eV on Mn)", "before_relaxation": {"source": "a calculated one from the Alexandria database", "space_group": "R3", "cell": {"a": 6.865, "c": 19.158}, "sites": [["Ag", "3a", 0, 0, 0], ["Ag", "3a", 0, 0, 0.4266], ["Mn", "3a", 0, 0, 0.6901], ["Sn", "3a", 0, 0, 0.2016], ["Cl", "9b", 0.0157, 0.3774, 0.4328], ["Cl", "9b", 0.0377, 0.6815, 0.2803]]}}, "values": {"formation_energy_eV_per_atom": -1.035, "energy_above_hull_meV_per_atom": 45, "band_gap_eV": 3.2, "gap_is_direct": false, "least_direct_gap_eV": 3.23, "density_g_per_cm3": 4.02, "volume_Å3_per_atom": 24.85, "magnetic_order": "antiferromagnetic", "kind_of_order_is_decided_in_this_method": true, "net_moment_μB_per_formula_unit": 0.0, "formation_energy_with_spin_orbit_eV_per_atom": -1.03, "band_gap_with_spin_orbit_eV": 3.16, "dimensions_of_bonding": 3, "is_polar": false, "nearest_neighbours_Å": {"Mn–Cl": 2.54, "Ag–Cl": 2.64, "Sn–Cl": 2.83}, "neighbours": {"Ag": "6 Cl (3 at 2.64 and 3 at 2.91 Å) [AgCl₆ octahedron, uneven bonds, angles 80 to 104°]", "Mn": "6 Cl at 2.54 Å [MnCl₆ octahedron]", "Sn": "6 Cl at 2.83 Å [SnCl₆ octahedron]", "Cl": "1 Mn at 2.54 Å, 2 Ag at 2.64 and 2.91 Å and 1 Sn at 2.83 Å"}, "shortest_distances_of_other_pairs_Å": {"Ag–Sn": 3.54, "Ag–Mn": 3.9, "Ag–Ag": 3.95}, "lowest_mixture_of_other_formulas": [{"formula": "AgCl", "space_group": "Fm-3m", "share_of_atoms": 0.4, "formation_energy_eV_per_atom": -0.617, "structure_is_from": "the Materials Project"}, {"formula": "MnCl2", "space_group": "R-3m", "share_of_atoms": 0.3, "formation_energy_eV_per_atom": -1.635, "structure_is_from": "the Materials Project"}, {"formula": "SnCl2", "space_group": "Pnma", "share_of_atoms": 0.3, "formation_energy_eV_per_atom": -1.144, "structure_is_from": "the Materials Project"}], "energy_above_that_mixture_meV_per_atom": 45}, "notes_on_the_results": {"notes": ["The crystal's relaxation moved far from the starting structure.", "The crystal's relaxation began in space group R3 with 10 atoms in the primitive cell, and ended within 0.03 Å of the higher symmetry of space group R-3.", "Through its 6 Cl, Ag shares a face with 1 Sn, edges with 3 Ag and 3 Mn, and corners with 3 Sn. Through its 6 Cl, Mn shares edges with 6 Ag, and corners with 6 Sn. Through its 6 Cl, Sn shares faces with 2 Ag, and corners with 6 Ag and 6 Mn.", "Occupations of the d shells' natural orbitals, out of 1 for each spin, with U = 1.7 eV on Mn: Mn, majority 1.00 × 3, 0.99 × 2 and minority 0.09 × 2, 0.02 × 3."]}, "run_times": {"relaxation_and_ground_state": ["The learned potential PET-OMat, first guess at the structure, which DFT may not use (10 atoms): 7 s on 4 vCPUs (AMD EPYC).", "r²SCAN+U+rVV10 single point, 4 runs (spin-polarised): from 12 s (10 atoms, 25 k-points, light settings) to 34 s (20 atoms, 16 k-points, light settings) on 4 vCPUs (Intel Xeon), summing to 87 s.", "r²SCAN+U+rVV10 single point, 2 runs (20 atoms, 16 k-points, spin-polarised, light settings): 8 to 13 s each on 16 vCPUs (Intel Xeon).", "r²SCAN+U+rVV10 relaxation, 7 runs (spin-polarised): from 17 s (10 atoms, 50 k-points, 5 steps) to 60 s (20 atoms, 100 k-points, 2 steps) on 16 vCPUs (Intel Xeon), summing to 4.0 min.", "r²SCAN+U+rVV10 relaxation, 2 runs (20 atoms, 18 k-points, spin-polarised): 3.2 min (2 steps) and 10 min (8 steps) on 16 vCPUs.", "r²SCAN+U+rVV10 relaxation (20 atoms, 90 k-points, spin-polarised, 2 steps): 6.4 min on 32 vCPUs (Intel Xeon).", "r²SCAN+U+rVV10 single point (20 atoms, 90 k-points, spin-polarised): 11 min on 16 vCPUs (Intel Xeon).", "r²SCAN+U+rVV10 single point with band energies, 3 runs (20 atoms, spin-polarised): from 17 s (18 k-points, bands at 12 k-points) to 88 s (100 k-points, bands at 29 k-points) on 16 vCPUs, summing to 2.8 min.", "r²SCAN+U+rVV10+SOC single point with band energies (20 atoms, 18 k-points, bands at 12 k-points): 51 s on 16 vCPUs (Intel Xeon).", "Together these used 12 vCPU-hours."]}}